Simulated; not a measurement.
{"formula": "RbPHSe3", "space_group": "C2/m", "property": "spin–orbit splittings at the band edges", "method": {"name": "r²SCAN with spin–orbit coupling", "program": "dft", "known_error": "In our tests on 11 semiconductors with no atom heavier than tellurium, r²SCAN's split-off energies were typically 5% under the measured ones (in Carrier and Wei, arXiv:cond-mat/0403409), while its gaps are usually too narrow, and its spin splittings have had only one test against measurement (Sakano et al., arXiv:1205.3005)."}, "notes": ["The bands, and so the gap, were made self-consistent with spin–orbit coupling, with no atom moved.", "The crystal has an inversion, which with time reversal keeps every level twofold, so no band's spins are split.", "Coordinates of k are in the reciprocal axes of the conventional cell.", "The remaining notes are on the crystal's structure and ground state.", "The gap in r²SCAN+rVV10 is typically 20 to 30% too narrow, by our tests."], "structure": {"cell": {"a": 12.679, "b": 7.364, "c": 6.853, "beta": 102.93}, "sites": [["Rb", "4i", 0.1932, 0, 0.7028], ["P", "4i", 0.4763, 0, 0.3304], ["H", "4g", 0, 0.2638, 0], ["Se", "4i", 0.3039, 0, 0.2323], ["Se", "8j", 0.058, 0.2518, 0.2585]], "relaxed_in": "r²SCAN+rVV10", "starting_structure": "a calculated one from the Alexandria database"}, "values": {"r²SCAN_gap_without_the_coupling_eV": 1.43, "r²SCAN_gap_with_the_coupling_eV": 1.42, "valence_top_at": "zone-boundary point k = (0, 0, 0.5)", "conduction_bottom_at": "Γ", "valence_spin_splitting_meV": 0, "valence_spin_splitting_coefficient_α_eV_Å": 0, "conduction_spin_splitting_meV": 0, "conduction_spin_splitting_coefficient_α_eV_Å": 0}, "ground_state": {"method": "r²SCAN+rVV10", "program": "dft", "energy_above_hull_meV_per_atom": 2, "magnetic_order": "none"}, "notes_on_the_results": {"notes": ["Without the coupling, neither edge is a threefold level that lies clear of the other bands, so no split-off energy is given."]}, "run_times": {"this_property": ["r²SCAN single point, 2 runs (12 atoms): 9 s (30 k-points) and 23 s (135 k-points) on 4 vCPUs (Intel Xeon).", "r²SCAN single point with band energies (12 atoms, 30 k-points, bands at 75 k-points): 9 s on 16 vCPUs (AMD EPYC).", "r²SCAN single point with band energies (12 atoms, 30 k-points, bands at 22 k-points): 28 s on 4 vCPUs (Intel Xeon).", "r²SCAN+SOC single point with band energies (12 atoms, 30 k-points, with a search for the band edges over many further k-points): 21 s on 16 vCPUs (Intel Xeon).", "Together these used 12 vCPU-minutes."]}}